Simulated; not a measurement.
{"formula": "CdSe", "space_group": "F-43m", "property": "refractive index and optical absorption", "method": {"name": "r²SCAN+rVV10 by independent particles, moved to HSE06's gap, without excitons, local fields, phonons or spin–orbit coupling", "program": "dft", "known_error": "In our tests on 54 crystals with direct gaps over 1.2 eV, it missed the refractive index measured below the gap by 3% on average, while Abbe numbers were about a quarter too high, and absorption near the edge was often only half the measured."}, "notes": ["The onsets share the error of HSE06's gap. In our tests on 150 semiconductors to which it gave 1 to 4 eV, HSE06 missed the measured gap by 0.3 eV on average, and was up to about 1 eV too narrow in ionic ones."], "caution": "Some of these results are doubtful; see the notes after them.", "values": {"refractive_index_at_long_wavelengths": 2.49, "electronic_permittivity": 6.19, "refractive_index_at_589_nm": 2.69, "abbe_number": null, "onset_of_direct_absorption_at_1_per_μm_eV": 1.55, "onset_above_band_gap_eV": 0.02, "onset_of_direct_absorption_at_10_per_μm_eV": 2.86, "direct_absorption_at_589_nm_per_μm": 5.6, "efficiency_of_an_ideal_solar_cell_0.5_μm_thick_by_direct_absorption_percent": 30.4}, "measured": ["Measured on CdSe (P63mc): electronic permittivity 6.", "Measured on CdSe (P63mc): electronic permittivity 6.2.", "Measured on CdSe (wurtzite, P63mc): electronic permittivity 5.98 (directional average).", "Measured on CdSe (P63mc): refractive index 2.4 (at 4300 nm).", "Measured on CdSe (phase not stated): refractive index 2.45 (over 1-8 um).", "Measured on CdSe (P63mc): refractive index 2.42 (wavelengths above 8 um)."], "structure": {"cell": {"a": 6.102}, "sites": [["Cd", "4a", 0, 0, 0], ["Se", "4c", 0.25, 0.25, 0.25]], "relaxed_in": "r²SCAN+rVV10", "starting_structure": "a calculated one from the Materials Project"}, "ground_state": {"method": "r²SCAN+rVV10", "program": "dft", "energy_above_hull_meV_per_atom": 0, "magnetic_order": "none"}, "notes_on_the_results": {"notes": ["Every transition is moved up by 0.50 eV, which makes the least direct gap 1.52 eV, as in HSE06. That is also its band gap.", "The transition across r²SCAN+rVV10's least direct gap, at Γ, is allowed: its Kane energy 2|p|²/m is 10 eV, as a mean over polarisations. That is summed over the 3 transitions within about 0.03 eV of the lowest.", "Up to 9 eV, the mean ε₂, smoothed, has peaks of 6.3 at 4.2 eV, 12 at 6.0 eV, 7.6 at 7.5 eV and 7.9 at 8.1 eV.", "Light of 589 nm lies above the direct gap, so the index there is the real part of a complex one, which we haven't tested and which can change fast with the wavelength. The index doesn't rise from 656 nm to 486, where it is 2.71 and 2.68, so it has no Abbe number.", "Sunlight (AM1.5G) offers 28.3 mA/cm² above the band gap of 1.52 eV, of which a film 500 nm thick on a mirror, with no reflection at its front, absorbs 27.0. With only the radiative loss of a perfect absorber with that gap, a film's efficiency would be 30.4%.", "Spin–orbit coupling, which is left out, narrows the least direct gap by 0.13 eV, and may move the onsets by as much.", "The remaining notes are on the crystal's structure and ground state.", "At its size, the gap in r²SCAN+rVV10 is typically 20 to 40% too narrow, by our tests, and can be under half the real one."]}, "run_times": {"this_property": ["HSE06 single point with band energies (2 atoms, 7×7×7 k-mesh, bands at 1 k-point): 20 s on 16 vCPUs (Intel Xeon).", "r²SCAN+rVV10 single point with independent-particle optics, 2 runs (2 atoms, 7×7×7 k-mesh): 4 s (1 k-point for the optics, 4 empty bands) and 9 s (11 empty bands) on 4 vCPUs.", "Together these used 6.2 vCPU-minutes."]}}